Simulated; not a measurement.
{"formula": "DyNiGa2", "space_group": "Cmcm", "property": "relaxed structure and formation energy", "method": {"name": "r²SCAN", "program": "our DFT code", "known_error": "On compounds of trivalent lanthanides with 4f in the core in our tests, it missed measured volumes by 1.5% and five formation enthalpies by 0.1 eV per atom on average. Its competing phases and elements may have used one too. Put on one zero, their energies agreed within 0.13 meV per atom in nine of ten, but about one magnetic run in fifty ended in another state."}, "notes": ["A learned potential took the relaxation's first steps, and DFT finished it. No distortion of lower symmetry was looked for, except any that an order of spins or orbitals brings, so the crystal may be unstable against one.", "The hull is built from a list of measured and predicted phases of these elements, in the same method. Most of those were relaxed by a learned potential and then loosely by DFT, which in a few left the potential's cell as it was.", "The states at the Fermi level are averaged over about 0.1 eV.", "Dy is calculated as trivalent, with its 4f electrons held in the core, so their moment and levels are left out. Its PAW file is pslibrary's, regenerated with an added f projector that was set by agreement with VASP.", "Holding 4f in the core leaves false steps in formation energy from one lanthanide to the next. The energy above the hull mostly cancels these steps. A frozen 4f shell overstates the lanthanides' contraction. In our r²SCAN tests against measured cells, insulators' volumes were typically 2% too large with Pr or Nd and 1 to 2% too small with Dy to Tm, against 0.5% too large with Y, La or Lu."], "values": {"formation_energy_eV_per_atom": -0.705, "energy_above_hull_meV_per_atom": 0, "band_gap_eV": 0.0, "states_at_fermi_level_per_eV_per_atom": 0.36, "unenhanced_sommerfeld_coefficient_mJ_per_K2_per_mol_of_atoms": 0.86, "density_g_per_cm3": 8.83, "volume_Å3_per_atom": 16.96, "magnetic_order_without_4f_moments": "none", "dimensions_of_bonding": 3, "is_polar": false, "nearest_neighbours_Å": {"Ni–Ga": 2.47, "Dy–Ni": 2.84}, "neighbours": {"Dy": "3 Ni (1 at 2.84 and 2 at 3.00 Å), 10 Ga (4 at 2.97, 2 at 3.13 and 4 at 3.26 Å) and 2 Dy at 3.59 Å", "Ni": "6 Ga (2 at 2.47 and 4 at 2.49 Å) and 3 Dy (1 at 2.84 and 2 at 3.00 Å)", "Ga": "3 Ni (1 at 2.47 and 2 at 2.49 Å), 4 Ga (1 at 2.58, 2 at 2.99 and 1 at 3.06 Å) and 5 Dy (2 at 2.97, 1 at 3.13 and 2 at 3.26 Å)"}, "shortest_distances_of_other_pairs_Å": {"Ni–Ni": 3.96}, "lowest_mixture_of_other_formulas": [{"formula": "Dy2Ni3Ga5", "space_group": "Ibam", "share_of_atoms": 0.625, "formation_energy_eV_per_atom": -0.656, "structure_is_from": "Alexandria"}, {"formula": "Dy3NiGa5", "space_group": "P-62m", "share_of_atoms": 0.281, "formation_energy_eV_per_atom": -0.75, "structure_is_by_analogy": true}, {"formula": "DyNiGa", "space_group": "Pnma", "share_of_atoms": 0.094, "formation_energy_eV_per_atom": -0.68, "structure_is_from": "the Materials Project"}], "energy_above_that_mixture_meV_per_atom": -20}, "structure": {"cell": {"a": 4.071, "b": 10.095, "c": 6.603}, "sites": [["Dy", "4c", 0, 0.0699, 0.25], ["Ni", "4c", 0, 0.7888, 0.25], ["Ga", "8f", 0, 0.3526, 0.0546]], "relaxed_in": "r²SCAN", "before_relaxation": {"source": "a calculated one from the Materials Project", "space_group": "Cmcm", "cell": {"a": 4.064, "b": 10.104, "c": 6.608}, "sites": [["Dy", "4c", 0, 0.0689, 0.25], ["Ni", "4c", 0, 0.7891, 0.25], ["Ga", "8f", 0, 0.3515, 0.0544]]}}, "measured": ["The measured magnetic order of its Dy atoms is ferromagnetic, by magnetisation, on a polycrystal, at low temperature (Guo et al., Science China Materials, 2023). The calculation holds the 4f electrons of Dy in the core, and so leaves out their moments.", "The measured Curie temperature of its Dy atoms is 46 K, by magnetisation, on a polycrystal (Guo et al., Science China Materials, 2023). The calculation holds the 4f electrons of Dy in the core, and so leaves out their moments.", "A real order can be non-collinear, or repeat over a longer distance than any of the few arrangements that are calculated."], "notes_on_the_results": {"notes": ["The formation energy is relative to hcp Dy (taken without spin, though weak 5d moments would lower it by about 20 meV per atom), ferromagnetic fcc Ni and α-Ga.", "Another structure of this formula, one built by analogy with a form of SmNiGa₂, in space group Cmmm, lies 4 meV per atom below the crystal, which counts as a tie, and its volume is about 4% larger.", "The relaxed crystal is itself among the listed phases, one from the Materials Project, and the Materials Project or the COD lists a sample in its space group.", "No lower state came from starting with parallel or opposed spins."]}, "run_times": {"relaxation_and_ground_state": ["The learned potential PET-OMat, first guess at the structure, which DFT may not use (8 atoms): 14 s on 4 vCPUs (Intel Xeon).", "Our DFT code, r²SCAN single point, 8 runs (8 atoms): from 8 s (240 k-points, light settings) to 28 s (240 k-points, spin-polarised, light settings) on 4 vCPUs (AMD EPYC), summing to 2.2 min.", "Our DFT code, r²SCAN single point, 4 runs (16 atoms, spin-polarised, light settings): from 13 s (120 k-points) to 30 s (144 k-points) on 16 vCPUs (AMD EPYC), summing to 79 s.", "Our DFT code, r²SCAN relaxation, 2 runs (8 atoms): 8 s (300 k-points, 7 steps) and 19 s (640 k-points, 5 steps) on 16 vCPUs (AMD EPYC).", "Our DFT code, r²SCAN single point with band energies (8 atoms, 320 k-points, bands at 286 k-points): 11 s on 16 vCPUs (AMD EPYC).", "Together these used 41 vCPU-minutes."]}}